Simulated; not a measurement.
{"formula": "Ba3TiAs3", "space_group": "Cmce", "property": "electric field gradients and quadrupole couplings", "method": {"name": "r²SCAN+rVV10", "program": "dft", "known_error": "In our tests on 74 crystals, none a known magnet or with a U, 83 quadrupole couplings lay typically 10% from the measured ones, but small ones can be far off, and in four salts with nearly degenerate d orbitals Fe's Mössbauer splittings were mostly 1.6 to 3 times too large."}, "notes": ["The gradients are for atoms at rest. Vzz is the tensor's principal value of largest size. A coupling is the size of eQVzz/h, for the isotope's tabulated quadrupole moment Q (Stone, IAEA, INDC(NDS)-0833, 2021). A site's number counts its element's sites in the structure's order.", "The gradients are those of the magnetic state, whose order, uneven filling of the orbitals or slight distortion can give a site a gradient or an asymmetry that the structure's symmetry forbids. Where it makes a site's atoms differ, the largest is given. An NQR line leaves out the hyperfine field of that order, which would split it.", "The remaining notes are on the crystal's structure and ground state.", "r²SCAN+rVV10 can give a metal moments that are too large, or that the real one lacks, and can choose the wrong order."], "caution": "Some of these results are doubtful; see the notes after them.", "structure": {"cell": {"a": 19.784, "b": 6.961, "c": 13.321}, "sites": [["Ba", "8f", 0, 0.1579, 0.1604], ["Ba", "16g", 0.177, 0.1821, 0.8671], ["Ti", "8d", 0.4171, 0, 0], ["As", "8f", 0, 0.2115, 0.4074], ["As", "16g", 0.1556, 0.1866, 0.6184]], "relaxed_in": "r²SCAN+rVV10", "starting_structure": "a calculated one from the Alexandria database"}, "values": {"sites": {"Ba1": {"Vzz_1e21_V_per_m2": 4.97, "asymmetry": 0.19, "isotope": "137Ba", "quadrupole_coupling_size_MHz": 28.4, "highest_NQR_line_MHz": 14.3}, "Ba2": {"Vzz_1e21_V_per_m2": -4.3, "asymmetry": 0.7, "isotope": "137Ba", "quadrupole_coupling_size_MHz": 24.5, "highest_NQR_line_MHz": 13.2}, "Ti": {"Vzz_1e21_V_per_m2": -1.52, "asymmetry": 0.71, "isotope": "49Ti", "quadrupole_coupling_size_MHz": 9.08, "highest_NQR_line_MHz": 1.84}, "As1": {"Vzz_1e21_V_per_m2": -5.62, "asymmetry": 0.94, "Vzz_axis": "at 41° to its shortest bond (to Ti)", "isotope": "75As", "quadrupole_coupling_size_MHz": 42.3, "highest_NQR_line_MHz": 24.1}, "As2": {"Vzz_1e21_V_per_m2": -5.7, "asymmetry": 0.66, "Vzz_axis": "towards a neighbouring Ti", "isotope": "75As", "quadrupole_coupling_size_MHz": 42.9, "highest_NQR_line_MHz": 23.0}}}, "ground_state": {"method": "r²SCAN+rVV10", "program": "dft", "energy_above_hull_meV_per_atom": 35, "magnetic_order": "ferromagnetic", "kind_of_order_is_decided_in_this_method": false}, "notes_on_the_results": {"notes": ["By Löwdin's projections, As1's p orbital along the axis of Vzz holds 1.35 electrons, and the two across it 1.33 each on average; As2's p orbital along the axis of Vzz holds 1.35 electrons, and the two across it 1.35 each on average. These counts move charge from anions to cations, so they compare only between sites with like neighbours, and to about 0.03 electron. In our tests an imbalance of under 0.2 electron followed the gradient poorly.", "At Ba1, Ba2 and Ti, a coarser mesh of k-points may change the gradient by up to a quarter, or by 0.04 × 10²¹ V/m² where it is small.", "Where the asymmetry is near 1, Vzz's sign and axis say little.", "The remaining notes are on the crystal's structure and ground state.", "The magnetic order is undecided, since the lowest states are too close to rank with confidence."]}, "run_times": {"this_property": ["r²SCAN+rVV10 single point with electric field gradients, 2 runs (28 atoms, spin-polarised): 3.4 min (72 k-points) and 3.5 min (120 k-points) on 16 vCPUs (Intel Xeon).", "r²SCAN+rVV10 single point (28 atoms, 160 k-points, spin-polarised): 5.5 min on 16 vCPUs (Intel Xeon).", "Together these used 3.3 vCPU-hours."]}}